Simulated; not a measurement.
{"formula": "LaAgSn2Se4", "space_group": "P2/m", "property": "electric field gradients and quadrupole couplings", "method": {"name": "r²SCAN+rVV10", "program": "dft", "known_error": "In our tests on 74 crystals, 83 quadrupole couplings of various elements lay typically 10% from the measured ones, and within 25% four times in five, though small ones can be far off."}, "notes": ["The gradients are for atoms at rest. Vzz is the tensor's principal value of largest size. A coupling is the size of eQVzz/h, for the isotope's tabulated quadrupole moment Q (Stone, IAEA, INDC(NDS)-0833, 2021). A site's number counts its element's sites in the structure's order.", "Spin–orbit coupling is left out, which can move the gradients at and beside Sn. In our tests it moved some heavy elements' by next to nothing, and Bi's in Bi₂Se₃ by over half.", "The remaining notes are on the crystal's structure and ground state.", "r²SCAN+rVV10 puts Cu's and Ag's filled d levels too high, so such a compound's gap is typically 0.6 to 1.1 eV too narrow, and can close."], "structure": {"cell": {"a": 7.057, "b": 4.257, "c": 7.547, "beta": 109.54}, "sites": [["Ag", "1a", 0, 0, 0], ["La", "1e", 0.5, 0.5, 0], ["Sn", "1f", 0, 0.5, 0.5], ["Sn", "1g", 0.5, 0, 0.5], ["Se", "2m", 0.2489, 0, 0.7517], ["Se", "2n", 0.2433, 0.5, 0.243]], "relaxed_in": "r²SCAN+rVV10", "starting_structure": "a calculated one from the Alexandria database"}, "values": {"sites": {"Ag": {"Vzz_1e21_V_per_m2": 1.99, "asymmetry": 0.14}, "La": {"Vzz_1e21_V_per_m2": -3.66, "asymmetry": 0.61, "Vzz_axis": "at 21° to its shortest bond (to Se)", "isotope": "139La", "quadrupole_coupling_size_MHz": 18.2, "highest_NQR_line_MHz": 3.75}, "Sn1": {"Vzz_1e21_V_per_m2": -4.35, "asymmetry": 0.15}, "Sn2": {"Vzz_1e21_V_per_m2": 1.37, "asymmetry": 0.25}, "Se1": {"Vzz_1e21_V_per_m2": 4.76, "asymmetry": 0.03}, "Se2": {"Vzz_1e21_V_per_m2": -7.0, "asymmetry": 0.24}}}, "ground_state": {"method": "r²SCAN+rVV10", "program": "dft", "energy_above_hull_meV_per_atom": 121, "magnetic_order": "none"}, "run_times": {"this_property": ["r²SCAN+rVV10 single point with electric field gradients (8 atoms, 200 k-points): 17 s on 4 vCPUs (AMD EPYC)."]}}